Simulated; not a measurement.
{"material": "amorphous SiO₂/largely crystalline HfO₂ with an oxide layer of 50% Pm and 50% Sm, at 10.9×10¹⁴ cations/cm²", "family": "thinner and thicker dipole layers between amorphous silica and largely crystalline hafnia", "design": {"dopant": "Pm", "codopant": "Sm", "share": 50, "cations": 12}, "added_cations_1e14_per_cm2": {"Pm": 5.44, "Sm": 5.44}, "method": "Learned potentials made this structure. NEP89 quenched the two films, and PET-MAD relaxed them, and then, with every mass set to 25 u, melted the middle of the stack at 5000 K, held it at 3200 K for 4.5 ps, cooled it to 1400 K in 9 ps and then to 100 K, and relaxed it. r²SCAN in our DFT code at 500 eV (PAW, Γ point, dipole correction) then relaxed it for up to 12 steps, towards 0.12 eV/Å. Atoms tagged 0 stayed where the potentials put them, and those tagged 2 moved as one body. The undoped stacks' and crystalline oxides' values were calculated beforehand in our DFT code, with the same PAW files. A threshold shift is the vacuum step of a blank, which is the same stack with a layer of HfO₂, less this stack's. The learned potential is poor for open 4f shells, so it melted La in place of Pm, and only the DFT relaxation tells the two apart. There Pm is trivalent, with its 4f electrons held in the core, so their levels are left out of the gap. The learned potential is poor for open 4f shells, so it melted Y in place of Sm, and only the DFT relaxation tells the two apart. There Sm is trivalent, with its 4f electrons held in the core, so their levels are left out of the gap. The blank's layer has as many cations as this one. What HSE06 adds to the blank is taken from a blank with eight. No cell was tested for whether bonds still join the silica to the hafnia.", "check_against_measurements": "At this dose the method failed its check. With La, Al and Y, mean shifts from the blank were 0.37 V off, where predicting no shift gives 0.29, though the three came out in the measured order. From the stack with no layer, which wasn't the check's zero, they were 0.20 V off. The measured values were interpolated or scaled from other doses, and the other elements and quantities are unchecked at this one. No measured shift was compared for Pm. No measured shift was compared for Sm.", "limits": "There is no silicon channel, gate metal or fixed charge, and the layer was put at the interface by hand. The potentials have no explicit long-range electrostatics. PET-MAD's energies favour large dipoles more than r²SCAN's do, so it probably exaggerates differences between layers. The slab's free faces can set its gap. The melt's height is fixed by an assumed volume for each oxide, which the added thickness mostly repeats.", "note": "This is one small glass. Its step scatters from glass to glass by 0.6 to 1.2 V, depending on the layer, so only the mean of many is a prediction. A state's shares are as our DFT code divides it among the atoms, and another division would give other shares.", "caution": "Some of these results are doubtful; see the notes after them.", "zero_of_the_shifts": "The blank only adds HfO₂ to HfO₂, which should shift nothing, yet its vacuum step lies 0.41 ± 0.05 V from that of the stack with no layer, for an unknown cause. So the zero of these shifts is unsure by about that much, and those from the blank were mostly more negative than the measured ones.", "threshold_shift_of_all_cells_V": {"mean": -0.766, "standard_error": 0.071, "cells": 128, "mean_from_the_stack_with_no_layer": -0.356}, "r2SCAN": {"vacuum_step_hafnia_less_silica_eV": -1.177, "slab_gap_eV": 3.904, "highest_filled_state_shares": {"Si": 0.0, "O": 0.93, "Hf": 0.04, "Pm": 0.02, "Sm": 0.01}, "lowest_empty_state_shares": {"Si": 0.0, "O": 0.4, "Hf": 0.51, "Pm": 0.01, "Sm": 0.08}, "threshold_shift_V": -0.277, "largest_force_left_eV_per_angstrom": 0.498, "dopants": {"Pm": {"effective_coordination_number": 5.0, "oxygen_bond_angstrom": 2.366, "share_of_its_oxygens_on_Si": 0.58, "share_of_its_oxygens_on_Hf": 0.38}, "Sm": {"effective_coordination_number": 5.93, "oxygen_bond_angstrom": 2.357, "share_of_its_oxygens_on_Si": 0.53, "share_of_its_oxygens_on_Hf": 0.5}}, "Si_O_Si_bridges": 37, "oxygens_on_one_Si": 22, "O_O_bonds": 0}, "structure_from_the_learned_potentials": {"cell_angstrom": [10.5, 10.5, 30.0], "elements": "Si O Si O O O O O O Si O O Si O O O Si O O O Si O O O Si O O O O O Si O Si Si Si Si Si Si O O O O O Si Si O O O Si O O Si O Si Si O O Si O Si O O O O Si O O O O O Si O O O O Hf O O O O Hf O O Hf O Hf Hf O O O O O Hf O Hf O Hf O Hf Hf Hf O Hf O Hf O Hf O Hf O O Hf O O Hf O Hf O O O O O O Hf Hf Hf Hf O O O O Hf O O O O O O O O O Hf O O Pm Sm O Sm O O O O Sm Pm Pm Sm Pm O O O O O O Pm O O Sm O O O O Pm Sm O", "tags": "110101100111101110000000111110101111000111001001001010011001101110010001122221121222121211112112111212122211222112112211121112211222222211112212111111111111111111111111111111", "positions_angstrom": [[8.528, 6.606, 11.357], [6.234, 4.156, 19.415], [9.562, 9.841, 6.305], [10.148, 0.312, 11.788], [8.583, 8.67, 5.697], [10.003, 6.264, 10.727], [2.852, 0.936, 12.25], [3.155, 3.699, 7.86], [9.185, 4.072, 5.6], [0.262, 5.226, 14.826], [1.031, 10.156, 9.533], [1.663, 7.652, 9.416], [7.695, 8.477, 9.456], [2.905, 9.26, 7.593], [3.429, 9.581, 10.195], [6.609, 3.593, 10.124], [2.288, 9.174, 9.13], [1.441, 1.63, 7.296], [7.373, 2.01, 5.78], [2.531, 6.176, 7.31], [7.741, 3.559, 6.231], [5.068, 5.57, 7.59], [2.299, 7.861, 5.369], [6.284, 1.317, 8.051], [3.361, 5.275, 11.353], [1.269, 2.94, 9.594], [9.183, 9.078, 9.819], [1.915, 6.142, 11.609], [7.35, 0.134, 12.458], [8.574, 0.166, 7.322], [6.745, 0.331, 11.008], [7.752, 3.458, 7.887], [3.857, 10.325, 11.596], [7.054, 2.462, 9.009], [7.342, 3.757, 11.593], [0.756, 9.105, 16.323], [7.122, 0.737, 6.795], [2.515, 6.272, 5.692], [0.587, 4.054, 7.316], [3.111, 3.788, 11.919], [1.936, 9.108, 15.228], [3.582, 5.458, 9.748], [2.121, 0.061, 5.392], [1.067, 1.28, 5.727], [6.03, 2.163, 16.487], [4.037, 5.784, 5.216], [10.129, 0.573, 5.392], [10.222, 6.635, 14.223], [3.575, 5.255, 8.144], [0.416, 9.106, 6.817], [7.642, 5.357, 11.91], [7.108, 8.424, 6.396], [8.387, 7.752, 12.475], [5.492, 5.781, 6.029], [1.964, 9.177, 6.267], [6.612, 9.476, 10.106], [7.163, 5.837, 14.645], [1.657, 3.068, 8.032], [7.347, 8.009, 7.956], [0.912, 7.074, 10.739], [7.556, 7.036, 10.148], [6.373, 9.893, 6.236], [6.337, 3.317, 12.796], [0.119, 3.887, 13.927], [10.435, 9.722, 10.66], [0.985, 2.749, 5.018], [1.237, 5.369, 5.144], [7.636, 1.376, 10.105], [6.233, 7.219, 5.763], [6.572, 4.59, 5.703], [0.334, 4.105, 5.715], [0.626, 8.469, 11.574], [9.039, 1.021, 15.03], [2.46, 8.051, 23.162], [0.697, 3.118, 24.977], [4.209, 6.937, 23.448], [5.954, 5.531, 22.963], [0.634, 1.5, 21.297], [7.492, 9.659, 17.249], [7.713, 0.311, 24.914], [4.136, 8.105, 19.394], [4.205, 3.122, 24.975], [0.703, 0.309, 24.92], [4.202, 1.686, 23.45], [1.751, 5.54, 15.48], [0.709, 6.935, 23.455], [9.666, 5.372, 20.838], [7.7, 3.12, 24.973], [1.081, 4.264, 20.418], [5.973, 7.009, 19.457], [9.388, 8.949, 19.138], [7.818, 6.176, 21.212], [9.451, 4.27, 24.55], [9.706, 8.966, 15.692], [5.882, 5.553, 20.804], [2.447, 0.274, 22.965], [9.246, 10.462, 20.766], [3.187, 4.174, 17.812], [7.428, 8.364, 18.818], [2.451, 4.269, 24.55], [2.42, 0.162, 20.744], [5.952, 2.802, 23.155], [8.482, 7.039, 15.468], [4.201, 5.561, 24.916], [0.699, 1.684, 23.448], [4.215, 8.37, 24.977], [9.019, 0.398, 16.978], [0.728, 6.769, 21.324], [5.954, 4.271, 24.544], [7.708, 8.37, 24.975], [5.959, 8.054, 23.153], [0.707, 8.076, 19.49], [0.625, 0.118, 16.972], [9.452, 5.53, 22.969], [2.537, 5.524, 20.929], [5.662, 9.587, 19.048], [9.462, 9.522, 24.546], [9.462, 8.052, 23.162], [2.427, 6.655, 19.258], [2.318, 1.667, 19.232], [9.489, 1.063, 19.029], [0.713, 8.367, 24.982], [4.196, 6.83, 21.279], [5.907, 10.469, 20.924], [0.348, 2.533, 19.53], [7.704, 1.686, 23.444], [5.962, 9.519, 24.545], [7.567, 9.22, 20.794], [4.355, 1.455, 21.138], [5.956, 0.278, 22.963], [7.7, 5.563, 24.922], [7.708, 6.937, 23.449], [4.205, 0.311, 24.918], [2.45, 2.798, 23.165], [9.457, 0.277, 22.958], [2.445, 5.526, 22.967], [4.112, 4.34, 20.936], [2.418, 9.281, 19.211], [4.118, 9.45, 21.082], [4.807, 1.721, 17.483], [0.703, 5.559, 24.927], [2.46, 9.52, 24.55], [7.614, 1.235, 21.296], [9.451, 2.804, 23.157], [8.267, 3.099, 14.363], [2.455, 2.27, 16.848], [4.386, 6.107, 12.263], [1.2, 5.449, 17.678], [0.88, 7.866, 17.384], [8.775, 3.09, 11.968], [5.177, 0.801, 11.267], [0.599, 3.245, 17.639], [6.147, 7.141, 13.176], [8.01, 4.444, 17.944], [4.38, 5.317, 16.055], [4.369, 2.873, 19.406], [2.581, 7.694, 13.616], [7.804, 6.882, 17.366], [10.041, 6.226, 19.073], [7.201, 8.525, 14.717], [0.63, 9.52, 20.955], [4.548, 7.318, 14.744], [9.136, 3.713, 19.888], [0.803, 2.572, 11.708], [6.16, 3.803, 16.325], [4.402, 7.741, 17.41], [8.879, 9.775, 13.582], [3.477, 3.131, 15.105], [4.218, 9.162, 12.67], [5.856, 1.402, 15.066], [7.591, 1.979, 17.092], [5.33, 9.261, 16.048], [4.385, 2.397, 13.274], [9.639, 5.092, 16.092]]}, "structure_after_r2SCAN": {"cell_angstrom": [10.5, 10.5, 30.0], "elements": "Si O Si O O O O O O Si O O Si O O O Si O O O Si O O O Si O O O O O Si O Si Si Si Si Si Si O O O O O Si Si O O O Si O O Si O Si Si O O Si O Si O O O O Si O O O O O Si O O O O Hf O O O O Hf O O Hf O Hf Hf O O O O O Hf O Hf O Hf O Hf Hf Hf O Hf O Hf O Hf O Hf O O Hf O O Hf O Hf O O O O O O Hf Hf Hf Hf O O O O Hf O O O O O O O O O Hf O O Pm Sm O Sm O O O O Sm Pm Pm Sm Pm O O O O O O Pm O O Sm O O O O Pm Sm O", "tags": "110101100111101110000000111110101111000111001001001010011001101110010001122221121222121211112112111212122211222112112211121112211222222211112212111111111111111111111111111111", "positions_angstrom": [[8.876, 6.475, 11.181], [6.537, 4.446, 19.146], [9.562, 9.841, 6.305], [10.337, 0.408, 11.609], [8.583, 8.67, 5.697], [10.413, 6.097, 10.786], [2.991, 0.899, 12.057], [3.155, 3.699, 7.86], [9.185, 4.072, 5.6], [0.616, 5.328, 14.639], [1.256, 10.182, 9.477], [1.822, 7.635, 9.436], [7.935, 8.381, 9.403], [2.905, 9.26, 7.593], [3.637, 9.431, 10.188], [6.714, 3.444, 10.176], [2.451, 9.133, 9.139], [1.441, 1.63, 7.296], [7.373, 2.01, 5.78], [2.531, 6.176, 7.31], [7.741, 3.559, 6.231], [5.068, 5.57, 7.59], [2.299, 7.861, 5.369], [6.284, 1.317, 8.051], [3.501, 5.252, 11.356], [1.268, 2.942, 9.582], [9.376, 9.138, 9.655], [2.269, 6.369, 11.744], [7.566, 0.098, 12.452], [8.574, 0.166, 7.322], [6.952, 0.191, 10.998], [7.752, 3.458, 7.887], [4.016, 10.232, 11.564], [7.136, 2.382, 8.999], [7.592, 3.649, 11.55], [1.068, 9.202, 16.102], [7.122, 0.737, 6.795], [2.515, 6.272, 5.692], [0.587, 4.054, 7.316], [3.09, 3.77, 11.842], [2.086, 9.246, 14.867], [3.611, 5.458, 9.746], [2.121, 0.061, 5.392], [1.067, 1.28, 5.727], [6.316, 2.102, 16.293], [4.037, 5.784, 5.216], [10.129, 0.573, 5.392], [10.645, 6.794, 14.111], [3.575, 5.255, 8.144], [0.416, 9.106, 6.817], [7.935, 5.254, 11.717], [7.108, 8.424, 6.396], [8.636, 7.657, 12.222], [5.492, 5.781, 6.029], [1.964, 9.177, 6.267], [6.851, 9.244, 10.237], [7.902, 5.594, 14.591], [1.657, 3.068, 8.032], [7.347, 8.009, 7.956], [1.16, 7.124, 10.822], [8.112, 6.84, 9.826], [6.373, 9.893, 6.236], [6.641, 3.337, 12.83], [0.316, 4.011, 13.752], [10.603, 9.772, 10.526], [0.985, 2.749, 5.018], [1.237, 5.369, 5.144], [7.767, 1.236, 10.011], [6.233, 7.219, 5.763], [6.572, 4.59, 5.703], [0.334, 4.105, 5.715], [0.704, 8.539, 11.523], [9.371, 1.1, 14.906], [2.738, 8.231, 22.956], [0.976, 3.298, 24.771], [4.487, 7.117, 23.243], [6.233, 5.711, 22.757], [0.89, 1.71, 21.098], [7.716, 9.735, 16.967], [7.992, 0.491, 24.708], [4.386, 8.479, 19.049], [4.483, 3.302, 24.769], [0.982, 0.489, 24.714], [4.481, 1.866, 23.244], [2.175, 5.574, 15.154], [0.987, 7.115, 23.249], [9.929, 5.617, 20.583], [7.979, 3.3, 24.767], [1.428, 4.538, 19.99], [6.116, 7.238, 19.139], [9.668, 9.211, 18.793], [8.087, 6.425, 20.95], [9.73, 4.45, 24.344], [9.973, 9.039, 15.631], [6.133, 5.833, 20.559], [2.726, 0.454, 22.759], [9.528, 10.65, 20.562], [3.501, 4.274, 17.558], [7.68, 8.54, 18.62], [2.729, 4.449, 24.344], [2.675, 0.356, 20.575], [6.231, 2.982, 22.949], [8.945, 7.062, 15.473], [4.48, 5.741, 24.71], [0.977, 1.864, 23.242], [4.494, 8.55, 24.771], [9.305, 0.458, 16.847], [1.016, 6.958, 21.12], [6.232, 4.451, 24.338], [7.987, 8.55, 24.769], [6.238, 8.234, 22.948], [0.972, 8.292, 19.258], [0.969, 0.209, 16.766], [9.73, 5.71, 22.763], [2.849, 5.801, 20.722], [6.082, 9.846, 18.934], [9.74, 9.702, 24.34], [9.741, 8.232, 22.956], [2.78, 6.932, 19.048], [2.581, 1.826, 19.08], [9.774, 1.253, 18.827], [0.992, 8.547, 24.776], [4.484, 7.056, 21.129], [6.221, 10.669, 20.743], [0.613, 2.733, 19.327], [7.983, 1.866, 23.238], [6.24, 9.699, 24.339], [7.908, 9.377, 20.613], [4.612, 1.646, 21.01], [6.235, 0.458, 22.757], [7.978, 5.743, 24.716], [7.987, 7.117, 23.243], [4.484, 0.491, 24.712], [2.728, 2.978, 22.959], [9.736, 0.457, 22.753], [2.724, 5.706, 22.761], [4.414, 4.599, 20.712], [2.6, 9.561, 19.0], [4.375, 9.673, 20.808], [5.092, 1.782, 17.313], [0.981, 5.739, 24.721], [2.739, 9.7, 24.344], [7.898, 1.437, 21.077], [9.73, 2.984, 22.951], [8.598, 3.192, 14.254], [2.643, 1.969, 16.707], [4.687, 5.817, 12.264], [1.526, 5.51, 17.551], [1.26, 7.977, 17.145], [9.018, 2.976, 11.898], [5.373, 0.662, 11.208], [0.899, 3.214, 17.4], [6.599, 6.752, 13.151], [8.175, 4.504, 17.678], [4.475, 4.92, 15.664], [4.668, 3.044, 19.198], [2.994, 7.567, 13.739], [8.106, 6.895, 17.282], [10.331, 6.523, 18.892], [7.63, 8.322, 14.541], [0.858, 9.688, 20.773], [4.945, 7.074, 14.738], [9.43, 3.974, 19.564], [0.965, 2.531, 11.669], [6.426, 3.719, 15.958], [4.544, 8.654, 17.114], [9.293, 9.711, 13.417], [3.64, 2.96, 14.888], [4.371, 9.181, 12.749], [6.075, 1.177, 14.974], [7.88, 2.053, 16.913], [5.818, 9.384, 15.497], [4.584, 2.338, 13.028], [10.161, 5.248, 16.038]]}, "notes_on_the_results": {"known_limit": "Where our DFT code holds a lanthanide's 4f shell in the core, it uses pslibrary's PAW files with an added f projector. That projector was set by agreement with VASP, so a repeat in VASP isn't wholly independent. "}, "run_times": ["melt and quench of 2 cells with the learned potential PET-MAD, 64 runs (174 atoms): 3,325 to 5,804 s each on 4 vCPUs (AMD EPYC, Intel Xeon).", "r²SCAN relaxation in our DFT code, 128 runs (174 atoms): 193 to 1,130 s each on 16 vCPUs (AMD EPYC, Intel Xeon).", "HSE06 single point in our DFT code, 4 runs (174 atoms): 570 to 1,102 s each on 16 vCPUs (AMD EPYC, Intel Xeon)."]}